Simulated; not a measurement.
{"material": "amorphous Hf₀.₈Sc₀.₂O₁.₉ on monolayer WSe₂", "family": "amorphous insulators on monolayer channels", "design": {"channel": "WSe2", "host": "Hf", "guest": "Sc", "share": 0.2, "nitrogen": 0}, "what": "one periodic stack of amorphous Hf₀.₈Sc₀.₂O₁.₉ and monolayer WSe₂, with two interfaces", "formula": "Hf32Sc8W12H8O80Se24", "method": "A stack is periodic, with one perfect trigonal prismatic sheet of 12 formula units between the two faces of a film of the insulator. The film was melted and quenched alone by the learned potential PET-MAD, with every mass set to 25 u, and four hydrogens on each face, which extra anions balance (two H₂O in an oxide). Restraints kept it within 21 Å, the anions apart, and each hydrogen on an anion near its face. That potential, with D3's dispersion, laid the sheet on the film and set the stack's height. Then r²SCAN+rVV10 relaxed its atoms for up to about eight steps at Γ, and r²SCAN at one other k-point lined up the sheet and the film's middle by the potentials at their atoms. The insulator's edges are medians over 6 cells of the glass alone, which PET-MAD quenched and r²SCAN relaxed. They are from PBE0 with 1/ε∞ of exact exchange, in one snapshot of PET-MAD's zero-point and 300 K vibrations. The sheet is cut from the 2H crystal, as r²SCAN+rVV10 relaxes that. Its edges are the free sheet's in HSE06, each moved as spin–orbit coupling moves r²SCAN's. The code is our DFT code, but for the crystal, the spin–orbit shifts and the glass's ε∞, which are VASP's.", "check_against_measurements": {"summary": "This method failed its check, against 20 barriers for holes by photoemission on MoS₂ and WS₂ of one or more layers. A change of insulator was 1.31 eV off (root mean square), where 0.5 was allowed and predicting no change gives 1.28. The values were 1.0 eV off, and the worst, one each of TiO₂ and ZnO, 2.5 eV. Three changes of channel on silica were 0.95 eV off, against 0.57. Six conduction edges by internal photoemission were from 0.4 eV too low to 1.4 eV too high. These figures are from before hydrogen was tethered to the anions in the melt. The channel's gap, which the barrier for electrons subtracts, is unchecked, as are the density, the permittivity and the bonds.", "properties": {}}, "caveats": ["The barriers rest on the dipoles of the film's faces, which the potential and the assumed amount of hydrogen set, and the standard errors leave that out. The potential feels no long-range field, and nothing keeps a film unpolarised. So a stack's barriers are for the film's middle, between faces whose own can differ by 2 eV. An insulator that is grown on a sheet may meet it quite differently, and its screening of the sheet's gap isn't included.", "A stack has a gap if r²SCAN gives it over 0.3 eV at its one k-point. The others are averaged in, and the mean is unsound if they are the majority.", "By our own rule, a cell is partly crystallised if its cations' strongest Bragg peak is over half a perfect crystal's. Glassy ones have 0.15 to 0.4 of it, and some lie between.", "The hybrid's gaps of these glasses can miss those of real films by about 2 eV either way. Silica's is 9.9 eV against a measured 8.9 (Afanas'ev and Stesmans, 2000).", "The quick quench leaves defects in some films, such as molecules of water, or silicon with under four anions."], "this_stack": {"electron_barrier_ev": 0.881, "hole_barrier_ev": 3.592, "r2scan_gap_at_one_k_point_ev": 2.277}, "mean_of_all_stacks": {"electron_barrier_ev": 1.656, "hole_barrier_ev": 2.814, "percent_with_a_gap": 100.0}, "partly_crystallised": false, "strongest_bragg_peak_of_the_cations": 0.224, "closest_pair_across_without_hydrogen": {"atoms": "Se–O", "angstrom": 3.03}, "hydrogens_on_no_anion": 0, "quench_ps": 14.4, "structure_from_learned_potential": {"lattice_angstrom": [[11.424, 0.0, 0.0], [-5.712, 9.894, 0.0], [0.0, 0.0, 24.16]], "sites_fractional": [["W", 0.1642, 0.6566, 0.0689], ["Se", 0.8318, 0.3229, 0.9999], ["Se", 0.8306, 0.3235, 0.1381], ["W", 0.3319, 0.9904, 0.0692], ["Se", 0.9992, 0.6573, 0.9995], ["Se", 0.9982, 0.6567, 0.1379], ["W", 0.1651, 0.1567, 0.0689], ["Se", 0.8334, 0.8244, 0.9992], ["Se", 0.8318, 0.8234, 0.1374], ["W", 0.3308, 0.4888, 0.0685], ["Se", 0.9988, 0.1571, 0.9999], ["Se", 0.9979, 0.1556, 0.138], ["W", 0.4991, 0.8249, 0.0679], ["Se", 0.1622, 0.4874, 0.0014], ["Se", 0.1645, 0.4895, 0.1373], ["W", 0.4986, 0.3233, 0.0686], ["Se", 0.1659, 0.9904, 0.0001], ["Se", 0.1649, 0.9902, 0.1379], ["W", 0.668, 0.6574, 0.0678], ["Se", 0.3316, 0.3232, 0.9998], ["Se", 0.3322, 0.3242, 0.1375], ["W", 0.8321, 0.9901, 0.0685], ["Se", 0.499, 0.6562, 0.9999], ["Se", 0.5008, 0.6579, 0.1353], ["W", 0.6651, 0.1569, 0.0689], ["Se", 0.3312, 0.8239, 0.0002], ["Se", 0.3326, 0.8231, 0.1374], ["W", 0.8326, 0.4903, 0.0685], ["Se", 0.4983, 0.1563, 1.0], ["Se", 0.4988, 0.1574, 0.1379], ["W", 0.9987, 0.8235, 0.0687], ["Se", 0.6657, 0.4894, 0.9994], ["Se", 0.6662, 0.4905, 0.1365], ["W", 0.9962, 0.3215, 0.0695], ["Se", 0.6659, 0.9913, 0.9996], ["Se", 0.6649, 0.9896, 0.1374], ["Sc", 0.16, 0.0671, 0.4437], ["O", 0.1193, 0.0547, 0.7149], ["O", 0.8116, 0.5911, 0.2716], ["O", 0.643, 0.9154, 0.3791], ["O", 0.29, 0.0253, 0.6146], ["O", 0.6725, 0.6128, 0.5712], ["O", 0.9222, 0.7584, 0.6952], ["Sc", 0.3053, 0.8736, 0.3545], ["Hf", 0.2678, 0.4425, 0.5321], ["Hf", 0.4141, 0.4466, 0.6492], ["O", 0.2564, 0.8018, 0.5515], ["O", 0.834, 0.3844, 0.3517], ["Hf", 0.4288, 0.8737, 0.5003], ["O", 0.0205, 0.8852, 0.822], ["O", 0.0585, 0.4202, 0.4017], ["O", 0.3437, 0.5712, 0.2451], ["O", 0.4909, 0.0666, 0.5146], ["O", 0.7824, 0.5652, 0.7757], ["Sc", 0.9375, 0.0489, 0.5579], ["Hf", 0.9063, 0.5558, 0.7207], ["O", 0.8036, 0.8361, 0.5023], ["O", 0.8111, 0.5947, 0.3825], ["Hf", 0.0767, 0.8729, 0.7476], ["O", 0.7682, 0.1344, 0.8192], ["Hf", 0.4321, 0.6939, 0.8417], ["Hf", 0.6919, 0.192, 0.5295], ["O", 0.8666, 0.1626, 0.3964], ["O", 0.6381, 0.8424, 0.8657], ["Hf", 0.6882, 0.9943, 0.6477], ["Hf", 0.3226, 0.1293, 0.6897], ["Hf", 0.581, 0.4662, 0.51], ["O", 0.8007, 0.1006, 0.5071], ["Sc", 0.3569, 0.8373, 0.744], ["O", 0.7918, 0.5306, 0.6471], ["O", 0.0662, 0.8795, 0.4771], ["Hf", 0.8894, 0.735, 0.4505], ["O", 0.4923, 0.2834, 0.6481], ["Hf", 0.2306, 0.5957, 0.3011], ["O", 0.2902, 0.9707, 0.7372], ["O", 0.0286, 0.4865, 0.2802], ["O", 0.2463, 0.0941, 0.5166], ["O", 0.1014, 0.7084, 0.7413], ["O", 0.2901, 0.6482, 0.7835], ["O", 0.5389, 0.3411, 0.4435], ["O", 0.9913, 0.46, 0.771], ["O", 0.0708, 0.2665, 0.5487], ["Hf", 0.1795, 0.2553, 0.7311], ["Hf", 0.6484, 0.6232, 0.7647], ["Hf", 0.8443, 0.7312, 0.6182], ["Hf", 0.931, 0.5728, 0.3235], ["O", 0.6416, 0.1296, 0.6127], ["O", 0.5424, 0.6029, 0.4746], ["O", 0.334, 0.8087, 0.4287], ["O", 0.3974, 0.3694, 0.5544], ["O", 0.0008, 0.931, 0.5941], ["O", 0.4406, 0.5993, 0.592], ["Hf", 0.6642, 0.0865, 0.3522], ["O", 0.2978, 0.4631, 0.7096], ["O", 0.9998, 0.0961, 0.4664], ["O", 0.3313, 0.7866, 0.2887], ["Hf", 0.6896, 0.3322, 0.6395], ["O", 0.0808, 0.4743, 0.5082], ["O", 0.4743, 0.8819, 0.8112], ["Hf", 0.6674, 0.9531, 0.7832], ["Hf", 0.88, 0.2561, 0.7602], ["Hf", 0.3169, 0.6906, 0.5995], ["O", 0.3049, 0.6267, 0.9038], ["O", 0.8724, 0.8659, 0.3988], ["O", 0.6248, 0.1822, 0.4149], ["Hf", 0.6352, 0.5448, 0.3086], ["Hf", 0.1699, 0.6079, 0.4398], ["Hf", 0.1419, 0.9019, 0.5567], ["O", 0.317, 0.5984, 0.3782], ["O", 0.6149, 0.3204, 0.5527], ["O", 0.5898, 0.8507, 0.476], ["O", 0.7767, 0.5428, 0.4872], ["O", 0.7235, 0.8182, 0.7646], ["Hf", 0.4483, 0.1823, 0.3864], ["O", 0.1568, 0.3573, 0.3145], ["O", 0.5466, 0.9155, 0.7087], ["O", 0.5084, 0.8484, 0.5787], ["O", 0.5725, 0.336, 0.3277], ["O", 0.4769, 0.5038, 0.3653], ["O", 0.0496, 0.2381, 0.7961], ["O", 0.7943, 0.0763, 0.7176], ["O", 0.041, 0.3134, 0.6992], ["O", 0.0191, 0.6398, 0.4582], ["Hf", 0.9876, 0.28, 0.4677], ["O", 0.2855, 0.2197, 0.3843], ["O", 0.1233, 0.6837, 0.3564], ["O", 0.5264, 0.5, 0.2432], ["O", 0.0262, 0.5143, 0.6596], ["O", 0.6634, 0.7261, 0.3344], ["O", 0.3267, 0.6395, 0.5046], ["Sc", 0.9329, 0.5264, 0.5279], ["Hf", 0.162, 0.536, 0.7218], ["O", 0.2955, 0.7112, 0.6765], ["O", 0.5004, 0.5758, 0.8174], ["Sc", 0.4065, 0.1822, 0.5651], ["O", 0.8332, 0.3401, 0.4777], ["O", 0.4792, 0.0573, 0.3311], ["Hf", 0.9596, 0.3093, 0.3283], ["O", 0.7396, 0.8588, 0.6098], ["O", 0.8475, 0.3526, 0.5833], ["Hf", 0.6104, 0.7473, 0.5448], ["O", 0.9737, 0.7031, 0.5692], ["O", 0.351, 0.2639, 0.7493], ["O", 0.281, 0.0067, 0.4018], ["O", 0.8811, 0.1309, 0.6171], ["O", 0.2122, 0.3584, 0.4566], ["O", 0.7963, 0.165, 0.2914], ["O", 0.2501, 0.2531, 0.6502], ["O", 0.2024, 0.4805, 0.6053], ["Sc", 0.5232, 0.6931, 0.3992], ["Hf", 0.003, 0.3377, 0.6188], ["Sc", 0.739, 0.3973, 0.4211], ["O", 0.5797, 0.562, 0.6899], ["Hf", 0.7964, 0.967, 0.4395], ["O", 0.7729, 0.324, 0.7106], ["Hf", 0.2803, 0.3883, 0.3776], ["H", 0.7542, 0.7977, 0.345], ["H", 0.4082, 0.6584, 0.2303], ["H", 0.5978, 0.297, 0.2979], ["H", 0.4441, 0.5074, 0.242], ["H", 0.6445, 0.9051, 0.894], ["H", 0.2131, 0.6028, 0.896], ["H", 0.0371, 0.1991, 0.8323], ["H", 0.9312, 0.8546, 0.8359]]}, "structure_after_r2scan": {"lattice_angstrom": [[11.424, 0.0, 0.0], [-5.712, 9.894, 0.0], [0.0, 0.0, 24.16]], "sites_fractional": [["W", 0.1672, 0.6309, 0.0731], ["Se", 0.8334, 0.297, 0.0038], ["Se", 0.8327, 0.2974, 0.1428], ["W", 0.3339, 0.9648, 0.0736], ["Se", 0.0008, 0.6312, 0.004], ["Se", 0.0006, 0.6308, 0.1424], ["W", 0.1671, 0.1313, 0.0732], ["Se", 0.835, 0.798, 0.0035], ["Se", 0.8336, 0.7971, 0.1423], ["W", 0.3329, 0.4636, 0.0726], ["Se", 0.0002, 0.1308, 0.0041], ["Se", 0.9996, 0.13, 0.1425], ["W", 0.5004, 0.7982, 0.0721], ["Se", 0.164, 0.4616, 0.0047], ["Se", 0.1662, 0.4633, 0.142], ["W", 0.5005, 0.2981, 0.073], ["Se", 0.1675, 0.9647, 0.0042], ["Se", 0.167, 0.9647, 0.1425], ["W", 0.6691, 0.631, 0.0724], ["Se", 0.3334, 0.2973, 0.0036], ["Se", 0.3337, 0.2982, 0.1421], ["W", 0.8337, 0.9635, 0.073], ["Se", 0.5012, 0.6304, 0.0036], ["Se", 0.5024, 0.632, 0.1398], ["W", 0.6671, 0.1312, 0.0732], ["Se", 0.3332, 0.7993, 0.0041], ["Se", 0.3346, 0.7975, 0.1421], ["W", 0.8339, 0.4638, 0.0729], ["Se", 0.5001, 0.1309, 0.0041], ["Se", 0.5009, 0.1321, 0.1425], ["W", 0.0006, 0.7979, 0.0732], ["Se", 0.6676, 0.4636, 0.0034], ["Se", 0.6681, 0.4643, 0.1418], ["W", 0.9984, 0.2963, 0.0736], ["Se", 0.6677, 0.965, 0.0036], ["Se", 0.6666, 0.9636, 0.142], ["Sc", 0.1596, 0.0793, 0.443], ["O", 0.1149, 0.0596, 0.714], ["O", 0.8118, 0.598, 0.2714], ["O", 0.6442, 0.9249, 0.3776], ["O", 0.2834, 0.0295, 0.6134], ["O", 0.6714, 0.6236, 0.5695], ["O", 0.9231, 0.7657, 0.6919], ["Sc", 0.3027, 0.8836, 0.3534], ["Hf", 0.2703, 0.4532, 0.5289], ["Hf", 0.4012, 0.4561, 0.647], ["O", 0.2494, 0.8063, 0.5495], ["O", 0.8354, 0.3916, 0.351], ["Hf", 0.424, 0.88, 0.4994], ["O", 0.0217, 0.8905, 0.8202], ["O", 0.0584, 0.4299, 0.4006], ["O", 0.3569, 0.5785, 0.2511], ["O", 0.4821, 0.0717, 0.5138], ["O", 0.7802, 0.5716, 0.7703], ["Sc", 0.9377, 0.0602, 0.5563], ["Hf", 0.9046, 0.5636, 0.7163], ["O", 0.8024, 0.8458, 0.5016], ["O", 0.8107, 0.6027, 0.3811], ["Hf", 0.0748, 0.8786, 0.7458], ["O", 0.7642, 0.1428, 0.8159], ["Hf", 0.4329, 0.7002, 0.84], ["Hf", 0.6876, 0.2008, 0.5227], ["O", 0.8663, 0.172, 0.3959], ["O", 0.6431, 0.8492, 0.8591], ["Hf", 0.6868, 0.0052, 0.6454], ["Hf", 0.3212, 0.1366, 0.6893], ["Hf", 0.5797, 0.4756, 0.5104], ["O", 0.8, 0.1111, 0.506], ["Sc", 0.3555, 0.8458, 0.743], ["O", 0.7926, 0.5381, 0.6421], ["O", 0.0635, 0.8911, 0.4752], ["Hf", 0.8872, 0.7434, 0.4506], ["O", 0.4912, 0.2795, 0.6467], ["Hf", 0.235, 0.607, 0.2996], ["O", 0.2865, 0.9771, 0.7366], ["O", 0.0324, 0.4952, 0.28], ["O", 0.2442, 0.1046, 0.5159], ["O", 0.101, 0.7152, 0.7374], ["O", 0.2888, 0.6556, 0.7827], ["O", 0.5387, 0.3483, 0.4449], ["O", 0.9883, 0.4691, 0.7672], ["O", 0.0702, 0.2761, 0.546], ["Hf", 0.1746, 0.2588, 0.7304], ["Hf", 0.6443, 0.6291, 0.7596], ["Hf", 0.8424, 0.7414, 0.616], ["Hf", 0.9324, 0.5795, 0.3219], ["O", 0.642, 0.1373, 0.6075], ["O", 0.5357, 0.6091, 0.4749], ["O", 0.3351, 0.8172, 0.4263], ["O", 0.396, 0.3776, 0.5542], ["O", 0.9981, 0.9398, 0.5922], ["O", 0.44, 0.6112, 0.5892], ["Hf", 0.6684, 0.0981, 0.3532], ["O", 0.2935, 0.4684, 0.7107], ["O", 0.9978, 0.1046, 0.4644], ["O", 0.332, 0.7968, 0.288], ["Hf", 0.6892, 0.338, 0.6357], ["O", 0.0834, 0.4855, 0.5079], ["O", 0.4735, 0.8884, 0.8093], ["Hf", 0.6648, 0.9609, 0.78], ["Hf", 0.8779, 0.2639, 0.7579], ["Hf", 0.3101, 0.6953, 0.5982], ["O", 0.3191, 0.6264, 0.9049], ["O", 0.862, 0.8668, 0.398], ["O", 0.6265, 0.1856, 0.4211], ["Hf", 0.6384, 0.5528, 0.3101], ["Hf", 0.1684, 0.6176, 0.4379], ["Hf", 0.1391, 0.9112, 0.5547], ["O", 0.3178, 0.606, 0.377], ["O", 0.6133, 0.3281, 0.5508], ["O", 0.588, 0.8607, 0.4748], ["O", 0.7747, 0.5508, 0.4859], ["O", 0.7108, 0.8215, 0.7542], ["Hf", 0.4489, 0.1874, 0.3904], ["O", 0.1571, 0.3596, 0.3149], ["O", 0.5443, 0.9341, 0.7063], ["O", 0.5011, 0.8543, 0.5772], ["O", 0.5813, 0.3457, 0.3346], ["O", 0.4841, 0.5158, 0.3687], ["O", 0.0468, 0.2473, 0.7951], ["O", 0.7944, 0.0861, 0.7149], ["O", 0.0398, 0.3221, 0.6971], ["O", 0.0184, 0.6497, 0.4572], ["Hf", 0.9866, 0.2902, 0.4662], ["O", 0.2915, 0.2304, 0.3848], ["O", 0.124, 0.6917, 0.356], ["O", 0.5171, 0.4781, 0.2489], ["O", 0.0346, 0.5278, 0.6537], ["O", 0.648, 0.7328, 0.326], ["O", 0.3248, 0.6491, 0.5026], ["Sc", 0.9333, 0.5356, 0.5273], ["Hf", 0.162, 0.5453, 0.7211], ["O", 0.3006, 0.7181, 0.6754], ["O", 0.5001, 0.5838, 0.813], ["Sc", 0.405, 0.1876, 0.5647], ["O", 0.8371, 0.3547, 0.4751], ["O", 0.4818, 0.0684, 0.3344], ["Hf", 0.9622, 0.3173, 0.3263], ["O", 0.7368, 0.8685, 0.6081], ["O", 0.8476, 0.3587, 0.5794], ["Hf", 0.6076, 0.7575, 0.5438], ["O", 0.9687, 0.7138, 0.565], ["O", 0.3463, 0.2688, 0.7487], ["O", 0.2778, 0.0125, 0.4028], ["O", 0.8816, 0.1403, 0.6155], ["O", 0.212, 0.3661, 0.4542], ["O", 0.7978, 0.1713, 0.2916], ["O", 0.248, 0.2584, 0.6495], ["O", 0.21, 0.4813, 0.6056], ["Sc", 0.523, 0.7034, 0.3979], ["Hf", 0.004, 0.3464, 0.6163], ["Sc", 0.7381, 0.4084, 0.4192], ["O", 0.572, 0.5616, 0.6855], ["Hf", 0.7956, 0.9743, 0.4387], ["O", 0.7754, 0.3328, 0.7061], ["Hf", 0.2854, 0.3982, 0.3763], ["H", 0.7337, 0.8155, 0.3303], ["H", 0.4305, 0.66, 0.2356], ["H", 0.5983, 0.3065, 0.3021], ["H", 0.4392, 0.4921, 0.2458], ["H", 0.6572, 0.9105, 0.8893], ["H", 0.2244, 0.5973, 0.907], ["H", 0.0322, 0.2042, 0.8307], ["H", 0.9538, 0.8421, 0.8476]]}, "definitions": "The barrier for holes is the channel's valence edge less the insulator's, and that for electrons is the insulator's conduction edge less the channel's. By our own rule, the glass's valence edge passes over one filled level for every 20 anions, which in oxides usually puts it 0.2 to 0.7 eV under the highest, and with nitrogen can put it further. Its conduction edge passes over up to as many empty levels that are spread over fewer than ten atoms.", "run_times": ["r²SCAN and HSE06 on the channel in our DFT code, 2 runs (3 to 12 atoms): 24 to 45 s each on 16 vCPUs (AMD EPYC, Intel Xeon).", "melt, quench and vibrations of the glass with PET-MAD, 6 runs (87 atoms): 2,039 to 2,196 s each on 4 vCPUs (AMD EPYC).", "r²SCAN relaxation of the glass in our DFT code, 6 runs (87 atoms): 123 to 295 s each on 16 vCPUs (AMD EPYC, Intel Xeon).", "levels of the glass in our DFT code, once with HSE06 and twice with dielectric-dependent PBE0, 6 runs (87 atoms): 292 to 955 s each on 16 vCPUs (AMD EPYC, Intel Xeon).", "melt and quench of the film with PET-MAD, 16 runs (128 atoms): 948 to 3,147 s each on 4 vCPUs (AMD EPYC, Intel Xeon).", "relaxation of the sheet on the film with PET-MAD and D3, 16 runs (164 atoms): 314 to 752 s each on 4 vCPUs (AMD EPYC, Intel Xeon).", "r²SCAN+rVV10 relaxation of the stack in our DFT code, 16 runs (164 atoms): 110 to 326 s each on 16 vCPUs (AMD EPYC, Intel Xeon)."]}